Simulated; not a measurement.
{"step": "CH2C(CH2)O* → CH2C(CH)O* + H*", "face": "Ir(111)", "about": "Part of a network of reactions for the thermal atomic layer deposition of Ir on itself. The slab was cut from the crystal at rev-vdW-DF2's lattice (a = 3.859 Å), and is 11.1 Å thick, with its lowest 67% of atoms held. In rev-vdW-DF2's tests of this slab with Cl, CO and an adatom, a finer k-mesh than the energies' moved an energy of adsorption by up to 0.02 eV (1.0%), a wider cell (where the site was the same) by 0.05 eV (2.3%), and more held layers by 0.06 eV (2.9%), where the percentages are of those energies' mean size.", "method": "Plane-wave PAW DFT in our DFT code. rev-vdW-DF2 made the structures and vibrations, from starts that learned potentials proposed, and r²SCAN+rVV10, optB88-vdW and RPBE are single points on those structures. optB88-vdW is close kin to rev-vdW-DF2, so their agreement shows little, and RPBE has no dispersion, so it binds large fragments too weakly. A star marks what is adsorbed. Each fragment is alone in its cell on a clean face, where a film that grows is crowded and rough. Energies are electronic, with no zero-point energy unless they say so. The slab is Ir96, with its lowest 64 atoms held, in a cell of 1.03 nm² by 27.5 Å, with a dipole correction. Its k-mesh is 2×2 shifted for structures and 3×3 shifted for energies, which are extrapolated from a Gaussian smearing of 0.2 eV. Each energy had a search for lower electronic states. rev-vdW-DF2's also tested for a magnet, and the other methods have spin only where it found one. Wavenumbers are with the slab held still, so by the reduced mass the stretch of a bond to one of its atoms is too low, by up to about half where that atom is much the lighter. Reactants and products are each at their lowest found, and apart, from runs that aren't among those timed here. Atoms count as bonded within 1.22 times the sum of their covalent radii plus 0.1 Å, and hollows of different stacking aren't told apart.", "search": "The learned potential PET-MAD began 18 scans and 40 guesses with the bonds half made, and refined the lowest, which it also tried at 24 other places. Another learned potential climbed from 32 copies of the lowest tops. DFT tried 3 of the lowest paths, and a lower one may exist. Moves between sites and conformers are taken to be faster than the step. One calculator jumped between all these structures, which is the likely cause of any warning on its trajectory's energy.", "known_errors": ["Against 15 barriers of small molecules on Ru, Rh, Ir and NiAl, derived from measurements (three are those of functionals that match molecular beams, one of them RPBE), the mean absolute error was 0.41 eV (46% of the mean size) in rev-vdW-DF2, 0.50 (55%) in r²SCAN+rVV10, 0.35 (39%) in optB88-vdW and 0.16 (18%) in RPBE. On average rev-vdW-DF2 put the 7 from the gas 0.56 eV (77%) too low, the 5 splittings on the surface 0.29 eV (31%) too low and the 3 recombinations 0.28 eV (22%) too high. In rev-vdW-DF2, 29 differences between them of over 0.2 eV (0.87 on average) were 58% off, and 86% had the right sign. So rev-vdW-DF2 missed our pass mark (0.2 eV and 25%, with differences under 50% off and 85% right in sign). RPBE met it. Trends between faces are barely tested. No measured case had a halogen, a precursor or a large ligand, or was on Mo or a silicide.", "A random 162 steps were searched again on PET-MAD alone, about three times as hard and from another seed. In rev-vdW-DF2 its top was over 0.1 eV lower (about 14% of a typical barrier) in 24, and that much higher in 11. Only 10 of the lower ones were converged saddles that lead to the products, and those were at most 0.5 eV lower.", "As a test of the program alone, VASP made r²SCAN+rVV10 single points on the same structures for 1099 steps of smaller fragments without spin. Its barriers differed from our DFT code's by a mean 0.004 eV (0.6% of their mean size), and by at most 0.03."], "outcome": "The top is a saddle that was converged on DFT's forces, with a negative curvature along its mode. DFT relaxations from its two sides gave the structures before and after it. Those could stop at 0.05 eV/Å, so either may be a shelf and no true minimum.", "top_above_the_reactants_eV": {"rev-vdW-DF2": 1.08, "r²SCAN+rVV10": 1.19, "optB88-vdW": 1.13, "RPBE": 0.89, "range": "0.30 eV, 28% of their mean size (0.11 eV without RPBE)"}, "reaction_energy_eV": {"rev-vdW-DF2": 0.57, "r²SCAN+rVV10": 0.67, "optB88-vdW": 0.6, "RPBE": 0.37, "range": "0.30 eV, 54% of their mean size (0.10 eV without RPBE)", "signs": "agree"}, "rates": {"about": "By transition-state theory, at kT/h over the highest in free energy of the top and the two sides, with no tunnelling, diffusion or count of equivalent paths. Where two fragments meet, a constant is per site, and is to be multiplied by both coverages. The adsorbate's atoms vibrate harmonically on a rigid slab, with imaginary modes and those under 50 cm⁻¹ raised to that, which understates the entropy of what is loosely bound.", "°C": [200, 300, 400], "forward": {"rev-vdW-DF2_zero_point_change_to_the_top_eV": -0.16, "rev-vdW-DF2_prefactor_over_the_top_at_300_°C_per_s": "2.9e+13", "log10_rate_constant_per_s": {"rev-vdW-DF2": [3.6, 5.4, 6.7], "r²SCAN+rVV10": [2.5, 4.5, 5.9], "optB88-vdW": [3.0, 4.9, 6.3], "RPBE": [5.6, 7.0, 8.1], "range": [3.1, 2.5, 2.2], "range_without_RPBE": [1.1, 0.9, 0.8]}}, "backward": {"rev-vdW-DF2_zero_point_change_to_the_top_eV": 0.0, "rev-vdW-DF2_prefactor_over_the_top_at_300_°C_per_s": "3.9e+12", "log10_rate_constant_per_s": {"rev-vdW-DF2": [7.2, 8.1, 8.8], "r²SCAN+rVV10": [7.1, 8.1, 8.7], "optB88-vdW": [6.9, 7.9, 8.6], "RPBE": [7.0, 8.0, 8.7], "range": [0.3, 0.2, 0.2], "range_without_RPBE": [0.3, 0.2, 0.2]}}}, "in_rev-vdW-DF2": {"apart": {"CH2C(CH2)O*": "C to 1 Ir (×2); O to 1 Ir", "CH2C(CH)O*": "C to 2 Ir; C to 1 Ir", "H*": "H to 1 Ir"}, "along_the_path": {"before": {"eV_against_the_top_on_the_structures_mesh": -1.06, "parting_C5–H6_Å": 1.09, "bonded": "C to 1 Ir (×2); O to 1 Ir"}, "top": {"eV_against_the_top_on_the_structures_mesh": 0.0, "parting_C5–H6_Å": 1.5, "bonded": "C to 1 Ir; C to 2 Ir; H to 1 Ir"}, "after": {"eV_against_the_top_on_the_structures_mesh": -0.4, "parting_C5–H6_Å": 2.81, "bonded": "C to 1 Ir; C to 2 Ir; H to 2 Ir"}}, "at_the_top": {"bonds_to_the_slab_Å": {"C1–Ir(s)": [2.11], "C5–Ir(s)": [2.11, 2.2], "H6–Ir(s)": [1.66]}, "own_bonds_Å": {"C1–H2": 1.1, "C1–H3": 1.1, "C1–C4": 1.5, "C4–C5": 1.51, "C5–H7": 1.1, "C4–O8": 1.22}, "bader_charge_e": -0.29, "bader_charges_e": {"C1": -0.14, "H2": 0.05, "H3": 0.04, "C4": 0.98, "C5": -0.26, "H6": 0.03, "H7": 0.07, "O8": -1.06}, "work_function_eV": {"clean": 5.75, "with_it": 5.86}, "d_band_centre_of_the_bonded_atoms_when_clean_eV": -2.13, "largest_move_of_a_slab_atom_Å": 0.15, "wavenumbers_cm-1": "733i 76 103 156 253 365 407 465 550 617 665 717 785 980 1015 1067 1122 1162 1366 1654 1937 2925 2964 3021", "structure_Å": "C1 0.00 0.00 2.19; H2 -0.57 0.81 2.67; H3 1.06 0.09 2.50; C4 -0.53 -1.33 2.63; C5 -0.15 -2.52 1.77; H6 1.35 -2.43 1.81; H7 -0.23 -3.46 2.34; O8 -1.25 -1.50 3.60; Ir(s) -0.05 0.07 0.08; Ir(s) 1.33 -2.38 0.15; Ir(s) -1.40 -2.38 0.09"}}, "run_times": ["a search for a fragment's poses with the learned potential PET-MAD (104 atoms): 541 s on 16 vCPUs (AMD EPYC).", "a search for a step's saddles with the learned potential PET-MAD (104 atoms): 1,374 s on 16 vCPUs (AMD EPYC).", "rev-vdW-DF2 search for a saddle and its ends in our DFT code, with the learned potential PET-MAD choosing the steps (104 atoms): 1,893 s on 16 vCPUs (AMD EPYC).", "rev-vdW-DF2 relaxation of a slab in our DFT code (96 atoms): 58 s on 16 vCPUs (AMD EPYC).", "rev-vdW-DF2 single point on a slab in our DFT code, with a search for lower electronic states, 3 runs (96 to 104 atoms): 30 to 564 s each on 16 vCPUs (AMD EPYC).", "r²SCAN+rVV10 single point on a slab in our DFT code, with a search for lower electronic states, 2 runs (96 to 104 atoms): 206 to 359 s each on 16 vCPUs (AMD EPYC).", "optB88-vdW single point on a slab in our DFT code, with a search for lower electronic states, 2 runs (96 to 104 atoms): 52 to 111 s each on 16 vCPUs (AMD EPYC).", "RPBE single point on a slab in our DFT code, with a search for lower electronic states, 2 runs (96 to 104 atoms): 39 to 84 s each on 16 vCPUs (AMD EPYC).", "searches for saddles and their ends with a learned potential, and not DFT (104 atoms): 19 s on one shared H100.", "rev-vdW-DF2 force constants of an adsorbate by finite differences in our DFT code, 2 runs (104 atoms): 879 to 1,084 s each on 16 vCPUs (AMD EPYC)."]}